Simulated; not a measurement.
{"step": "Hf(Cp)* → Hf(cyclo[CCHCHCHCH])* + H*", "abbreviations": {"Cp": "cyclopentadienyl, C5H5"}, "face": "HfN(100)", "about": "Part of a network of reactions for the thermal atomic layer deposition of HfN on itself. The slab was cut from the crystal at rev-vdW-DF2's lattice (a = 4.529 Å), and is 6.9 Å thick, with its lowest 50% of atoms held and Hf and N outermost. In rev-vdW-DF2 it had the lowest surface energy of 6 endings with the film's own formula, of 6 low-index faces that aren't polar, each in its smallest cell. In rev-vdW-DF2's tests of this slab with Cl, CO and an adatom, a finer k-mesh than the energies' moved an energy of adsorption by up to 0.02 eV (1.1%), a wider cell (where the site was the same) by 0.01 eV (0.6%), and more held layers by 0.07 eV (3.0%), where the percentages are of those energies' mean size. Its low work function can bring the program's warning of density in the vacuum, but 7.5 Å more vacuum moved the energies of NH₃, NH₂ and Br by at most 0.001 eV (0.1% of their binding). Vibrations are taken on a rigid slab, so by the reduced mass the stretch of a bond to one of its N, other than H's, can be a quarter or more too low.", "method": "Plane-wave PAW DFT in our DFT code. rev-vdW-DF2 made the structures and vibrations, from starts that learned potentials proposed, and r²SCAN+rVV10, optB88-vdW and RPBE are single points on those structures. optB88-vdW is close kin to rev-vdW-DF2, so their agreement shows little, and RPBE has no dispersion, so it binds large fragments too weakly. A star marks what is adsorbed. Each fragment is alone in its cell on a clean face, where a film that grows is crowded and rough. Energies are electronic, with no zero-point energy unless they say so. The slab is Hf40N40, with its lowest 40 atoms held, in a cell of 1.03 nm² by 25 Å, with a dipole correction. Its k-mesh is 2×2 shifted for structures and 3×3 for energies, which are extrapolated from a Gaussian smearing of 0.2 eV. Each energy had a search for lower electronic states. rev-vdW-DF2's also tested for a magnet, and the other methods have spin only where it found one. Wavenumbers are with the slab held still, so by the reduced mass the stretch of a bond to one of its atoms is too low, by up to about half where that atom is much the lighter. Reactants and products are each at their lowest found, and apart, from runs that aren't among those timed here. Atoms count as bonded within 1.22 times the sum of their covalent radii plus 0.1 Å, and hollows of different stacking aren't told apart.", "search": "The learned potential PET-MAD began 18 scans and 40 guesses with the bonds half made, and refined the lowest, which it also tried at 24 other places. Another learned potential climbed from 32 copies of the lowest tops. DFT tried 3 of the lowest paths, and a lower one may exist. Moves between sites and conformers are taken to be faster than the step. One calculator jumped between all these structures, which is the likely cause of any warning on its trajectory's energy.", "known_errors": ["Against 15 barriers of small molecules on Ru, Rh, Ir and NiAl, derived from measurements (three are those of functionals that match molecular beams, one of them RPBE), the mean absolute error was 0.41 eV (46% of the mean size) in rev-vdW-DF2, 0.50 (55%) in r²SCAN+rVV10, 0.35 (39%) in optB88-vdW and 0.16 (18%) in RPBE. On average rev-vdW-DF2 put the 7 from the gas 0.56 eV (77%) too low, the 5 splittings on the surface 0.29 eV (31%) too low and the 3 recombinations 0.28 eV (22%) too high. In rev-vdW-DF2, 29 differences between them of over 0.2 eV (0.87 on average) were 58% off, and 86% had the right sign. So rev-vdW-DF2 missed our pass mark (0.2 eV and 25%, with differences under 50% off and 85% right in sign). RPBE met it. Trends between faces are barely tested. No measured case had a halogen, a precursor or a large ligand, or was on Mo or a silicide.", "In all 26 whole reactions that were checked against tabulated enthalpies (of metal halides, carbonyls and RuO₄), all four methods put the way from the gaseous precursor to the film too far uphill, by a mean 1.6 to 1.9 eV a molecule (47% to 57% of the mean size). Their spread doesn't show this error, and how it's shared among the steps is unknown.", "A random 162 steps were searched again on PET-MAD alone, about three times as hard and from another seed. In rev-vdW-DF2 its top was over 0.1 eV lower (about 14% of a typical barrier) in 24, and that much higher in 11. Only 10 of the lower ones were converged saddles that lead to the products, and those were at most 0.5 eV lower.", "As a test of the program alone, VASP made r²SCAN+rVV10 single points on the same structures for 1099 steps of smaller fragments without spin. Its barriers differed from our DFT code's by a mean 0.004 eV (0.6% of their mean size), and by at most 0.03."], "outcome": "The top is a saddle that was converged on DFT's forces, with a negative curvature along its mode. DFT relaxations from its two sides gave the structures before and after it. Those could stop at 0.05 eV/Å, so either may be a shelf and no true minimum.", "top_above_the_reactants_eV": {"rev-vdW-DF2": 1.2, "r²SCAN+rVV10": 1.16, "optB88-vdW": 1.21, "RPBE": 1.58, "range": "0.42 eV, 33% of their mean size (0.05 eV without RPBE)"}, "reaction_energy_eV": {"rev-vdW-DF2": -0.05, "r²SCAN+rVV10": -0.31, "optB88-vdW": -0.17, "RPBE": 0.17, "range": "0.48 eV, 274% of their mean size (0.26 eV without RPBE)", "signs": "differ, but only by RPBE's"}, "rates": {"about": "By transition-state theory, at kT/h over the highest in free energy of the top and the two sides, with no tunnelling, diffusion or count of equivalent paths. Where two fragments meet, a constant is per site, and is to be multiplied by both coverages. The adsorbate's atoms vibrate harmonically on a rigid slab, with imaginary modes and those under 50 cm⁻¹ raised to that, which understates the entropy of what is loosely bound.", "°C": [200, 300, 400], "forward": {"rev-vdW-DF2_zero_point_change_to_the_top_eV": -0.19, "rev-vdW-DF2_prefactor_over_the_top_at_300_°C_per_s": "1.5e+12", "log10_rate_constant_per_s": {"rev-vdW-DF2": [1.4, 3.3, 4.7], "r²SCAN+rVV10": [1.8, 3.6, 4.9], "optB88-vdW": [1.3, 3.2, 4.6], "RPBE": [-2.7, -0.1, 1.8], "range": [4.5, 3.7, 3.1], "range_without_RPBE": [0.5, 0.4, 0.3]}}, "backward": {"rev-vdW-DF2_zero_point_change_to_the_top_eV": -0.02, "rev-vdW-DF2_prefactor_over_the_top_at_300_°C_per_s": "5.5e+12", "log10_rate_constant_per_s": {"rev-vdW-DF2": [-0.3, 2.0, 3.6], "r²SCAN+rVV10": [-2.7, 0.0, 1.9], "optB88-vdW": [-1.7, 0.9, 2.6], "RPBE": [-2.1, 0.5, 2.4], "range": [2.4, 2.0, 1.7], "range_without_RPBE": [2.4, 2.0, 1.7]}}}, "in_rev-vdW-DF2": {"apart": {"Hf(Cp)*": "Hf to 4 Hf and 1 N", "Hf(cyclo[CCHCHCHCH])*": "Hf to 4 Hf and 1 N; C to 1 Hf", "H*": "H to 1 Hf"}, "along_the_path": {"before": {"eV_against_the_top_on_the_structures_mesh": -1.03, "parting_C4–H5_Å": 1.1, "bonded": "Hf to 4 Hf and 1 N; C to 1 Hf"}, "top": {"eV_against_the_top_on_the_structures_mesh": 0.0, "parting_C4–H5_Å": 1.62, "bonded": "Hf to 4 Hf and 1 N; C to 1 Hf; H to 1 Hf"}, "after": {"eV_against_the_top_on_the_structures_mesh": -1.08, "parting_C4–H5_Å": 3.53, "bonded": "Hf to 4 Hf and 1 N; C to 1 Hf; H to 1 Hf"}}, "at_the_top": {"bonds_to_the_slab_Å": {"Hf1–N(s)": [2.12], "Hf1–Hf(s)": [3.11, 3.14, 3.15, 3.16], "C4–Hf(s)": [2.35], "H5–Hf(s)": [2.0]}, "own_bonds_Å": {"Hf1–C2": 2.44, "Hf1–C4": 2.26, "C2–C4": 1.45, "Hf1–C6": 2.4, "C4–C6": 1.45, "Hf1–C8": 2.62, "C6–C8": 1.42, "Hf1–C10": 2.65, "C2–C10": 1.42, "C8–C10": 1.41}, "bader_charge_e": -0.34, "bader_charges_e": {"Hf1": 0.97, "C2": -0.18, "C4": -0.53, "C6": -0.18, "C8": -0.14, "C10": -0.14}, "work_function_eV": {"clean": 2.87, "with_it": 3.39}, "d_band_centre_of_the_bonded_atoms_when_clean_eV": 1.44, "moment_of_the_cell_μB": 0.74, "largest_move_of_a_slab_atom_Å": 0.29, "wavenumbers_cm-1": "1035i 51 76 77 134 155 177 217 307 356 574 641 726 742 784 808 828 856 910 981 1018 1043 1091 1150 1190 1261 1317 1381 1400 3106 3112 3122 3132", "structure_Å": "Hf1 0.00 0.00 2.07; C2 -1.75 -1.31 3.17; H3 -2.77 -1.12 2.85; C4 -0.77 -2.09 2.44; H5 -0.66 -3.47 1.59; C6 0.43 -2.05 3.25; H7 1.35 -2.58 3.02; C8 0.20 -1.23 4.38; H9 0.92 -0.99 5.16; C10 -1.14 -0.77 4.33; H11 -1.62 -0.13 5.07; Hf(s) -2.09 1.02 -0.04; Hf(s) -0.98 -2.19 0.09; Hf(s) 1.03 2.10 -0.05; Hf(s) 2.08 -1.02 -0.06; N(s) -0.02 0.00 -0.05"}}, "run_times": ["a search for a fragment's poses with the learned potential PET-MAD (91 atoms): 523 s on 16 vCPUs (AMD EPYC).", "a search for a step's saddles with the learned potential PET-MAD (91 atoms): 1,390 s on 16 vCPUs (AMD EPYC).", "rev-vdW-DF2 search for a saddle and its ends in our DFT code, with the learned potential PET-MAD choosing the steps, 2 runs (91 atoms): 1,337 to 2,348 s each on 16 vCPUs (AMD EPYC).", "rev-vdW-DF2 relaxation of a slab in our DFT code (80 atoms): 41 s on 16 vCPUs (AMD EPYC).", "rev-vdW-DF2 single point on a slab in our DFT code, with a search for lower electronic states, 3 runs (80 to 91 atoms): 50 to 797 s each on 16 vCPUs (AMD EPYC, Intel Xeon).", "r²SCAN+rVV10 single point on a slab in our DFT code, with a search for lower electronic states, 2 runs (80 to 91 atoms): 185 to 1,751 s each on 16 vCPUs (AMD EPYC, Intel Xeon).", "optB88-vdW single point on a slab in our DFT code, with a search for lower electronic states, 2 runs (80 to 91 atoms): 68 to 536 s each on 16 vCPUs (AMD EPYC).", "RPBE single point on a slab in our DFT code, with a search for lower electronic states, 2 runs (80 to 91 atoms): 60 to 639 s each on 16 vCPUs (AMD EPYC).", "searches for saddles and their ends with a learned potential, and not DFT (91 atoms): 16 s on one shared H100.", "rev-vdW-DF2 force constants of an adsorbate by finite differences in our DFT code, 2 runs (91 atoms): 1,116 to 5,202 s each on 16 vCPUs (AMD EPYC, Intel Xeon)."]}